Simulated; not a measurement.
{"formula": "ZnSnAs2", "space_group": "I-42d", "property": "the elastic constants, and the bulk, shear and Young's moduli", "method": {"name": "small strains, starting from the crystal as relaxed in MS2", "program": "VASP 6.6.1", "run_in": "MS2", "as_run": ["VASP strained the relaxed crystal, in MS2."], "in_general": "The cell is strained slightly along each independent direction, its atoms are relaxed, and the elastic constants are read from the stresses, in the ground state's own method and magnetic order. The moduli are Hill's means for a dense polycrystal at 0 K. They say how a perfect crystal gives at first, and nothing of when it yields or breaks. Our DFT code, VASP or ABINIT gives the forces and stresses, and our own scripts fit the constants to them. Outside our DFT code they also relax the atoms, and they correct VASP's stress for its cutoff."}, "notes": ["VASP strained the relaxed crystal, in MS2."], "values": {"bulk_modulus_in_GPa": 61, "shear_modulus_in_GPa": 34, "Young's_modulus_in_GPa": 85}, "structure": {"cell": {"a": 5.854, "c": 11.774}, "sites": [["Zn", "4a", 0, 0, 0], ["Sn", "4b", 0, 0, 0.5], ["As", "8d", 0.2229, 0.25, 0.125]], "relaxed_in": "MS2", "starting_structure": "a measured one from the Crystallography Open Database"}, "notes_on_the_results": {"notes": ["Elastic constants in GPa (atoms relaxed under strains of about 1%, x along a and y in the plane of a and b): C₁₁ = 89.3, C₁₂ = 46.3, C₁₃ = 45.8, C₃₃ = 91.9, C₄₄ = 44.4, C₆₆ = 44.7.", "A polycrystal, by Hill's mean: bulk modulus 60.7 GPa, shear modulus 33.6 GPa, Young's modulus 85.1 GPa, Poisson's ratio 0.27."]}, "run_times": {"this_calculation": ["The learned potential PET-OMat, finite-difference Hessian to precondition DFT's relaxation, 4 runs (8 atoms): 9 to 10 s each on 4 vCPUs (AMD EPYC), summing to 39 s.", "VASP, MS2 relaxation in a fixed cell for the elastic constants, 4 runs (8 atoms, 12×12×12 k-mesh, 3 steps): 22 to 62 min each on 32 vCPUs, summing to 2.9 h.", "Together these used 92 vCPU-hours."]}}